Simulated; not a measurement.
{"formula": "Ca4Ta2O9", "space_group": "P6_3/m", "property": "refractive index and optical absorption", "method": {"name": "r²SCAN by independent particles, moved to HSE06's gap, without excitons, local fields, phonons or spin–orbit coupling", "program": "dft", "known_error": "In our tests on 54 crystals with direct gaps over 1.2 eV, it missed the refractive index measured below the gap by 3% on average, while Abbe numbers were about a quarter too high, and absorption near the edge was often only half the measured."}, "notes": ["The onsets share the error of HSE06's gap. In our tests on 35 oxides of early transition metals to which it gave over 4 eV, HSE06's gap was always wider than the measured one, mostly an edge of absorption, by 1.0 eV on average.", "The remaining notes are on the crystal's structure and ground state.", "In a wide-gap oxide of Ti, V, Nb, Ta, Mo or W, the gap in r²SCAN is typically 0 to 15% below the measured edge of absorption, by our tests."], "caution": "The crystal's structure or ground state is in some doubt; see the notes after the results.", "structure": {"cell": {"a": 5.655, "c": 15.022}, "sites": [["Ca", "2a", 0, 0, 0.25], ["Ca", "2b", 0, 0, 0], ["Ca", "4f", "1/3", "2/3", 0.1424], ["Ta", "4f", "1/3", "2/3", 0.6499], ["O", "6h", 0.428, 0.0329, 0.25], ["O", "12i", 0.057, 0.3437, 0.598]], "relaxed_in": "r²SCAN", "starting_structure": "a calculated one from the Alexandria database"}, "values": {"refractive_index_at_long_wavelengths": 1.88, "electronic_permittivity": 3.53, "refractive_index_at_589_nm": 1.91, "refractive_index_at_589_nm_by_polarisation": {"across c": 1.94, "along c": 1.83}, "birefringence_at_long_wavelengths": 0.103, "birefringence_at_589_nm": 0.11, "abbe_number": 43, "onset_of_direct_absorption_at_1_per_μm_eV": 6.35, "onset_above_band_gap_eV": 0.19, "onset_of_direct_absorption_at_10_per_μm_eV": 6.58, "direct_absorption_at_589_nm_per_μm": 0, "efficiency_of_an_ideal_solar_cell_0.5_μm_thick_by_direct_absorption_percent": 0.0}, "ground_state": {"method": "r²SCAN", "program": "dft", "energy_above_hull_meV_per_atom": 34, "magnetic_order": "none"}, "notes_on_the_results": {"notes": ["Every transition is moved up by 1.08 eV, which makes the least direct gap 6.28 eV, as in HSE06. The band gap in HSE06 is 6.16 eV, and without phonons nothing is absorbed between the two.", "The transition across r²SCAN's least direct gap, at Γ, is weak: its Kane energy 2|p|²/m is 0.19 eV, as a mean over polarisations (0.28 across c and 0.00 along c). That is summed over the 2 transitions within about 0.03 eV of the lowest. The first transition at that point whose mean Kane energy is 1 eV or more lies 0.30 eV higher.", "Some polarisation reaches 1 per μm at 6.34 eV, and at 6.47 eV all of them do, a spread of 0.13 eV. By axis, it is first reached at 6.34 eV across c and 6.47 eV along c.", "Up to 13 eV, the mean ε₂, smoothed, has peaks of 5.5 at 7.3 eV, 5.1 at 9.1 eV, 5.0 at 10.5 eV and 3.7 at 12.3 eV.", "The remaining notes are on the crystal's structure and ground state.", "The crystal's relaxation began in space group P-3 with 30 atoms in the primitive cell, and ended within 0.03 Å of the higher symmetry of space group P6_3/m.", "The crystal lies 34 meV per atom above another structure of this formula, one from the Materials Project in space group P2_1/c."]}, "run_times": {"this_property": ["HSE06 single point with band energies (30 atoms, 12 k-points, bands at 2 k-points): 23 s on 16 vCPUs (AMD EPYC).", "r²SCAN single point with independent-particle optics, 2 runs (30 atoms, 50 k-points): 25 s (1 k-point for the optics, 117 empty bands) and 19 min (150 empty bands) on 4 vCPUs (AMD EPYC).", "Together these used 83 vCPU-minutes."]}}